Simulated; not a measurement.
{"formula": "ScNi2Ga", "space_group": "P6_3/mmc", "property": "electric field gradients and quadrupole couplings", "method": {"name": "r²SCAN", "program": "our DFT code", "known_error": "In our tests on 74 crystals, 83 quadrupole couplings of various elements lay typically 10% from the measured ones, and within 25% four times in five, though small ones can be far off."}, "notes": ["The gradients are for atoms at rest. Vzz is the tensor's principal value of largest size. A coupling is the size of eQVzz/h, for the isotope's tabulated quadrupole moment Q (Stone, IAEA, INDC(NDS)-0833, 2021).", "The gradient at Ni is less sure than the known error says. In our repeats of gradients over 0.3 × 10²¹ V/m² that passed our other checks, our DFT code's and VASP's sizes differed by over a quarter at 17 of 48 sites of Ni and 12 of 44 of Ir, against 4% of all others."], "caution": "Some of these results are doubtful; see the notes after them.", "values": {"sites": {"Sc": {"Vzz_1e21_V_per_m2": -2.47, "asymmetry": 0.0, "isotope": "45Sc", "quadrupole_coupling_size_MHz": 13.2, "highest_NQR_line_MHz": 2.82}, "Ni": {"Vzz_1e21_V_per_m2": -2.31, "asymmetry": 0.0, "isotope": "61Ni", "quadrupole_coupling_size_MHz": 9.03, "highest_NQR_line_MHz": 4.52}, "Ga": {"Vzz_1e21_V_per_m2": 10.9, "asymmetry": 0.0, "Vzz_axis": "along c", "isotope": "69Ga", "quadrupole_coupling_size_MHz": 44.9, "highest_NQR_line_MHz": 22.4}}}, "structure": {"cell": {"a": 4.047, "c": 8.042}, "sites": [["Sc", "2c", "1/3", "2/3", 0.25], ["Ni", "4f", "1/3", "2/3", 0.58], ["Ga", "2a", 0, 0, 0]], "relaxed_in": "r²SCAN", "starting_structure": "a calculated one from the Open Quantum Materials Database"}, "ground_state": {"method": "r²SCAN", "program": "our DFT code", "energy_above_hull_meV_per_atom": 19, "magnetic_order": "none"}, "notes_on_the_results": {"notes": ["By Löwdin's projections, Ga's p orbital along the axis of Vzz holds 0.82 electrons, and the two across it 0.97 each on average. These counts move charge from anions to cations, so they compare only between sites with like neighbours, and to about 0.03 electron. In our tests an imbalance of under 0.2 electron followed the gradient poorly.", "At Sc and Ni, a coarser mesh of k-points may change the gradient by up to a quarter, or by 0.04 × 10²¹ V/m² where it is small."]}, "run_times": {"this_property": ["Our DFT code, r²SCAN single point with electric field gradients (8 atoms, 4,000 k-points): 20 s on 16 vCPUs (AMD EPYC).", "Our DFT code, r²SCAN single point with electric field gradients (8 atoms, 2,048 k-points): 27 s on 4 vCPUs (AMD EPYC).", "Our DFT code, r²SCAN single point (8 atoms, 864 k-points): 15 s on 4 vCPUs (AMD EPYC).", "Together these used 8.1 vCPU-minutes."]}}